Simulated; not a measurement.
{"formula": "Bi3AuSe2", "space_group": "P-3m1", "property": "orbital make-up of the electronic states", "method": {"name": "r²SCAN+rVV10, with Löwdin's projections of the states", "program": "our DFT code", "known_error": "In our tests on 61 crystals, our DFT code and VASP agreed within 0.05 eV on a centre and 1 point on a share nine times in ten, but another choice of orbitals often changes a share by 10 to 60% of itself, and typically moves a centre by 0.1 eV, or by 0.3 for an early metal's d and 0.7 for a metal's p."}, "notes": ["Our DFT code projects the states on free atoms' orbitals, made orthogonal by Löwdin's method, and our own script averages over energy, so counts and shares are approximate.", "A shell's centre is the mean energy of the middle 80% of its filled states, over all its element's atoms, and its marks are the means around their 10% and 90% points. Its count includes its share of the bonds, so a formally empty shell has one too.", "Energies are from the Fermi level, and states are counted down to −12 eV, or −17 for Bi 6s, Bi 6p and Se 4p. A shell may have gaps between its marks, so its centre is a mean and needn't be a level. Weight in a distant band can pull a mark far out, and the centre too.", "Densities of states are of both spins, and are converged to about 5%, except beside narrow peaks and in dips. Those at the Fermi level are averaged over about 0.1 eV, so beside a steep edge they take in its tail.", "The rest of the states lies in shells that aren't named, such as most elements' outer s, or in no orbital, as between the atoms. Most metals' empty p shells aren't projected on, so their neighbours' counts and shares take in part of that weight.", "These states are calculated without spin–orbit coupling, which would split Au 5d, Bi 6p and Se 4p."], "caution": "The crystal's structure or ground state is in some doubt; see the notes after the results.", "structure": {"cell": {"a": 4.134, "c": 22.514}, "sites": [["Bi", "2c", 0, 0, 0.1307], ["Bi", "2d", "1/3", "2/3", 0.3057], ["Bi", "2d", "1/3", "2/3", 0.5546], ["Au", "2c", 0, 0, 0.3762], ["Se", "2d", "1/3", "2/3", 0.0607], ["Se", "2d", "1/3", "2/3", 0.7842]], "relaxed_in": "r²SCAN+rVV10", "starting_structure": "a calculated one, made by putting other elements into a structure from the Materials Project or the Crystallography Open Database and relaxing it with the learned potential PET-OMat"}, "values": {"filled_shells": {"Bi 6s": {"electrons_per_atom": 1.9, "centre_eV": -10.79, "lower_mark_eV": -13.0, "upper_mark_eV": -4.8}, "Bi 6p": {"electrons_per_atom": 2.8, "centre_eV": -3.32, "lower_mark_eV": null, "upper_mark_eV": -0.6}, "Au 5d": {"electrons_per_atom": 9.6, "centre_eV": -5.03, "lower_mark_eV": -5.7, "upper_mark_eV": -3.9}, "Se 4p": {"electrons_per_atom": 4.5, "centre_eV": -2.64, "lower_mark_eV": -5.4, "upper_mark_eV": -0.9}}, "states_at_the_fermi_level_per_eV_per_atom": 0.4, "mean_states_per_eV_per_atom_in_ranges_from_the_fermi_level": {"−1.5 to 0 eV": 0.49, "−0.3 to 0 eV": 0.44, "0 to 0.3 eV": 0.33, "0 to 1.5 eV": 0.34}, "shares_at_the_fermi_level_percent": {"Bi 6p": 63, "Se 4p": 23, "Bi 6s": 4, "Au 5d": 3, "the rest": 7}, "states_at_the_fermi_level_per_eV_per_atom_of_its_element": {"Bi 6s": 0.029, "Bi 6p": 0.51, "Au 5d": 0.068, "Se 4p": 0.28}}, "ground_state": {"method": "r²SCAN+rVV10", "program": "our DFT code", "energy_above_hull_meV_per_atom": 43, "magnetic_order": "none"}, "notes_on_the_results": {"notes": ["Part of Bi 6p lies far down, among the s bands, which pull its lower mark down to −7.8 eV, so that isn't given as a value.", "Within 1.5 eV of the Fermi level the density of states, per eV and atom and averaged over about 0.1 eV, is highest (0.65) at −1.00 eV. Within 1.5 eV of the Fermi level it is lowest (0.19) at +0.90 eV.", "The remaining notes are on the crystal's structure and ground state.", "The crystal's relaxation moved far from the starting structure.", "Spin–orbit coupling takes the ground state's density of states at the Fermi level from 0.40 to 0.52 per eV per atom."]}, "run_times": {"this_property": ["Our DFT code, r²SCAN+rVV10 single point with density of states (12 atoms, 300 k-points, 972-point k-mesh for the density of states): 19 s on 16 vCPUs (AMD EPYC)."]}}